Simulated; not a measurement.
{"formula": "LaVSn3", "space_group": "P6_3/mmc", "property": "electric field gradients and quadrupole couplings", "method": {"name": "r²SCAN", "program": "dft", "known_error": "In our tests on 74 crystals, none a known magnet or with a U, 83 quadrupole couplings lay typically 10% from the measured ones, but small ones can be far off, and in four salts with nearly degenerate d orbitals Fe's Mössbauer splittings were mostly 1.6 to 3 times too large."}, "notes": ["The gradients are for atoms at rest. Vzz is the tensor's principal value of largest size. A coupling is the size of eQVzz/h, for the isotope's tabulated quadrupole moment Q (Stone, IAEA, INDC(NDS)-0833, 2021).", "Spin–orbit coupling is left out, which can move the gradients at and beside Sn. In our tests it moved some heavy elements' by next to nothing, and Bi's in Bi₂Se₃ by over half.", "The gradients are those of the magnetic state, whose order, uneven filling of the orbitals or slight distortion can give a site a gradient or an asymmetry that the structure's symmetry forbids. Where it makes a site's atoms differ, the largest is given. An NQR line leaves out the hyperfine field of that order, which would split it.", "The remaining notes are on the crystal's structure and ground state.", "r²SCAN can give a metal moments that are too large, or that the real one lacks, and can choose the wrong order."], "caution": "Some of these results are doubtful; see the notes after them.", "values": {"sites": {"La": {"Vzz_1e21_V_per_m2": -2.43, "asymmetry": 0.0, "isotope": "139La", "quadrupole_coupling_size_MHz": 12.1, "highest_NQR_line_MHz": 2.59}, "V": {"Vzz_1e21_V_per_m2": -1.45, "asymmetry": 0.0, "Vzz_axis": "along c (towards a neighbouring V)", "isotope": "51V", "quadrupole_coupling_size_MHz": 1.82, "highest_NQR_line_MHz": 0.39}, "Sn": {"Vzz_1e21_V_per_m2": 6.09, "asymmetry": 0.47}}}, "structure": {"cell": {"a": 6.883, "c": 6.096}, "sites": [["La", "2c", "1/3", "2/3", 0.25], ["V", "2a", 0, 0, 0], ["Sn", "6h", 0.8085, 0.617, 0.25]], "relaxed_in": "r²SCAN", "starting_structure": "a guess, made by putting other elements into another crystal's structure, and relaxing or resizing it with learned potentials"}, "ground_state": {"method": "r²SCAN", "program": "dft", "energy_above_hull_meV_per_atom": 33, "magnetic_order": "antiferromagnetic"}, "notes_on_the_results": {"notes": ["By Löwdin's projections, V's d orbitals hold 4.04 electrons, and dxy + dx²−y² − (dxz + dyz)/2 − dz² is +0.05, with z along the axis of Vzz. These counts move charge from anions to cations, so they compare only between sites with like neighbours, and to about 0.03 electron. A positive imbalance makes Vzz more positive, but uneven p orbitals, which aren't counted, often outweigh it.", "At La and Sn, a coarser mesh of k-points may change the gradient by up to a quarter, or by 0.04 × 10²¹ V/m² where it is small."]}, "run_times": {"this_property": ["r²SCAN single point with electric field gradients, 2 runs (10 atoms, spin-polarised): 69 s (1,100 k-points) and 90 s (2,016 k-points) on 16 vCPUs (Intel Xeon).", "r²SCAN single point (10 atoms, 392 k-points, spin-polarised): 17 s on 16 vCPUs (AMD EPYC).", "Together these used 47 vCPU-minutes."]}}